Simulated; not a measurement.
{"formula": "Hf5Co4Pt", "space_group": "P4/mmm", "property": "Bader charges", "method": {"name": "r²SCAN, with Bader's analysis of the density", "program": "our DFT code", "known_error": "In our tests on over 100 crystals, our DFT code's and VASP's mean charges of an element differed by 0.01 e in the median, and by about 0.3 e at most, in perchlorates, where our DFT code's match a calculation with all the electrons."}, "notes": ["Sites are numbered by element in the order of the structure's list, and are given only where an element's atoms differ by 0.05 e or more.", "A Bader charge is not an oxidation state: in a salt it's usually smaller, and in an alloy it also counts how the atoms share the space.", "Our own script averages the atoms' charges, and gives any maximum of the density on a bond between two like atoms of a non-metal or metalloid to those atoms.", "Electrons between the atoms, as in an electride, count as an atom's unless the density has a maximum there.", "The values leave out spin–orbit coupling.", "The remaining notes are on the crystal's structure and ground state.", "r²SCAN puts the magnetic metals Cr, Fe and Co too low in energy beside many of their compounds, so one that has been made can seem unstable, most of all where that element is among its competing phases.", "r²SCAN can give a metal moments that are too large, or that the real one lacks, and can choose the wrong order."], "values": {"mean_charges_e": {"Hf": 1.44, "Co": -1.35, "Pt": -1.81}, "charges_of_unlike_sites_e": {"Hf1": 1.37, "Hf2": 1.37, "Hf3": 1.55, "Co1": -1.38, "Co2": -1.32}, "mean_basin_volumes_Å3": {"Hf": 14.0, "Co": 17.9, "Pt": 23.0}}, "structure": {"cell": {"a": 3.198, "c": 16.056}, "sites": [["Hf", "1a", 0, 0, 0], ["Hf", "2g", 0, 0, 0.1958], ["Hf", "2g", 0, 0, 0.3923], ["Co", "2h", 0.5, 0.5, 0.0979], ["Co", "2h", 0.5, 0.5, 0.2945], ["Pt", "1d", 0.5, 0.5, 0.5]], "relaxed_in": "r²SCAN", "starting_structure": "a guess, made by putting other elements into a known structure and scaling its cell"}, "ground_state": {"method": "r²SCAN", "program": "our DFT code", "energy_above_hull_meV_per_atom": 46, "magnetic_order": "antiferromagnetic"}, "run_times": {"this_property": ["Our DFT code, r²SCAN single point with Bader charges (20 atoms, 256 k-points, spin-polarised): 79 s on 16 vCPUs (Intel Xeon)."]}}